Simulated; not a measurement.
{"material": "Hf0.5Zr0.5O2 with Sc on 6.25% of the cation sites and W on 3.12% of the cation sites, stress-free", "wanted": "its permittivity, stiffness and piezoelectric constants", "series": ["Hf0.5Zr0.5O2 with 2 X on cation sites and 1 W on cation sites, in a cell of 32 formula units, stress-free: the element X changes", "Fluorite oxides with 2 Sc on cation sites and 1 W on cation sites, in a cell of 32 formula units, stress-free: the host changes", "Hf0.5Zr0.5O2 with 2n Sc on cation sites and n W on cation sites, in a cell of 32 formula units, stress-free: the number n changes"], "method": "Plane-wave PAW DFT in our DFT code, at 0 K, in a neutral periodic cell of 32 formula units, Zr15Hf14Sc2WO64, with a smooth cutoff centred at 570 eV (510 in HSE06). Structures were searched with the learned potential PET-MAD, and relaxed on the forces of r²SCAN+rVV10. The cations are in one fixed quasi-random arrangement. The search for the tetragonal phase leans against forms in which Hf and Zr lose their eighth bond, so such a form can lie lower. The cell's edges are relaxed and its angles held, but for the monoclinic one. Values in r²SCAN, PBEsol, LDA and HSE06 are each relaxed again in that functional, on its own lattice. Gaps are between the last filled and the first empty level on four k-points that include Γ, after a search for lower electronic states. Optical permittivities and Born charges are by perturbation theory, on k-points that our DFT code refines. The ions' harmonic response, the stiffness and the Berry phases are by finite differences on the k-point (¼, ¼, ¼), and in HSE06 on those four points.", "definitions": "Permittivities are relative and at fixed strain, stiffnesses are at fixed field, and piezoelectric constants are the proper ones. All are those of one domain, with no part from moving walls, hopping defects or a change of phase. Axes 1, 2 and 3 are x, y and z, which lie along or near each cell's a, b and c. In the polar phase a is the long axis, and c points along the polarisation as counted from the fluorite structure. The tetragonal phase has a cell like the fluorite's, and its fourfold axis is that of its largest shift, which is usually a. d33f is along c, with the plane across it clamped. A mean is a third of the trace. The effective polar frequency is that at which one vibration with all the Born charges' strength would give the ions' part of the permittivity. The shifts are means along axis 3, for a field or a strain along it, and linearity is tested only there. Coordinations are Hoppe's effective ones.", "known_errors": ["Mean errors of r²SCAN+rVV10 against measurements at room temperature, with marks that were set beforehand: monoclinic and polar fluorites' static permittivity, 17% on 4 values (mark 25%); bulk yttria-stabilised zirconia's static permittivity, 21% on 4 values (mark 20%) and 44% on 1 change with doping, which misses; doped tetragonal and cubic films' static permittivity, 41% on 6 values (mark 25%), which misses; yttria-stabilised zirconia's optical permittivity, 9% on 1 value (mark 10%).", "For HfO2 and its alloys alone, the sizes were off by these amounts: static permittivity −31 to +145% (8 values).", "For ZrO2 and its alloys alone, the sizes were off by these amounts: static permittivity −11 to +27% (6 values); optical permittivity +9% (1 value).", "Laboratories differ by up to about half on these permittivities. Stiffnesses, piezoelectric constants, strained films and uncompensated vacancies weren't checked against measurements.", "Against denser k-meshes, in one or two doped cells, the semilocal permittivities, stiffnesses and e33 moved by 0.2% at most, and the shears' e by under 2%, but the one k-point splits tetragonal HfO2's two equal principal values by up to 6%.", "In 16 polar cells VASP, along our DFT code's patterns of shifts, differed on average by 2.9% in the ions' part of ε33, 3.7% in e33 and 0.6% in C33.", "In 3 doped hafnias, the standard deviation between two or three quasi-random arrangements was 0 to 2% in the monoclinic phase's mean static permittivity, 1 to 5% in the polar one's, 18 to 39% in the tetragonal one's and 7 to 43% in e33.", "In 5 doped zirconias, the standard deviation between two or three quasi-random arrangements was 0 to 1% in the monoclinic phase's mean static permittivity, 1 to 10% in the polar one's, 2 to 7% in the tetragonal one's and 3 to 32% in e33."], "phases": {"polar orthorhombic (Pca2₁)": {"mean_static_permittivity": {"r²SCAN+rVV10": 23.6, "r²SCAN": 24.5, "PBEsol": 25.0, "LDA": 23.4, "HSE06": 23.5}, "static_permittivity_11_22_33": {"r²SCAN+rVV10": [20.5, 25.5, 24.7], "r²SCAN": [20.9, 26.7, 25.8], "PBEsol": [21.8, 27.5, 25.7], "LDA": [20.6, 25.7, 23.8], "HSE06": [20.0, 25.6, 25.0]}, "mean_optical_permittivity": {"r²SCAN+rVV10": 4.96, "r²SCAN": 4.94, "PBEsol": 5.41, "LDA": 5.42, "HSE06": 4.59}, "e33_C_per_m2": {"r²SCAN+rVV10": -1.58, "r²SCAN": -1.5, "PBEsol": -1.5, "LDA": -1.64, "HSE06": -1.48}, "e31_C_per_m2": {"r²SCAN+rVV10": -1.93, "r²SCAN": -2.31, "PBEsol": -1.85, "LDA": -1.45, "HSE06": -2.4}, "e32_C_per_m2": {"r²SCAN+rVV10": -1.73, "r²SCAN": -1.78, "PBEsol": -1.66, "LDA": -1.56, "HSE06": -1.72}, "e15_C_per_m2": {"r²SCAN+rVV10": -0.3, "r²SCAN": -0.37, "PBEsol": -0.3, "LDA": -0.22, "HSE06": -0.4}, "e24_C_per_m2": {"r²SCAN+rVV10": 0.66, "r²SCAN": 0.65, "PBEsol": 0.7, "LDA": 0.73, "HSE06": 0.55}, "d33_pm_per_V": {"r²SCAN+rVV10": -2.4, "r²SCAN": -1.9, "PBEsol": -2.3, "LDA": -3.0, "HSE06": -1.8}, "d31_pm_per_V": {"r²SCAN+rVV10": -3.7, "r²SCAN": -5.5, "PBEsol": -3.6, "LDA": -1.8, "HSE06": -6.1}, "d32_pm_per_V": {"r²SCAN+rVV10": -2.3, "r²SCAN": -2.2, "PBEsol": -2.3, "LDA": -2.2, "HSE06": -1.9}, "d15_pm_per_V": {"r²SCAN+rVV10": -3.3, "r²SCAN": -4.5, "PBEsol": -3.5, "LDA": -2.3, "HSE06": -4.9}, "d24_pm_per_V": {"r²SCAN+rVV10": 7.3, "r²SCAN": 7.3, "PBEsol": 8.4, "LDA": 8.1, "HSE06": 6.0}, "d33f_pm_per_V": {"r²SCAN+rVV10": -4.15, "r²SCAN": -3.92, "PBEsol": -4.09, "LDA": -4.33, "HSE06": -3.77}, "C11_C22_C33_GPa": {"r²SCAN+rVV10": [369, 392, 382], "r²SCAN": [338, 389, 384], "PBEsol": [356, 377, 367], "LDA": [399, 397, 380], "HSE06": [330, 399, 393]}, "C23_C13_C12_GPa": {"r²SCAN+rVV10": [126, 106, 142], "r²SCAN": [124, 94, 127], "PBEsol": [124, 106, 139], "LDA": [133, 125, 161], "HSE06": [126, 89, 124]}, "C44_C55_C66_GPa": {"r²SCAN+rVV10": [91, 90, 129], "r²SCAN": [89, 83, 123], "PBEsol": [84, 84, 122], "LDA": [89, 94, 133], "HSE06": [92, 81, 123]}, "Hill_bulk_and_shear_moduli_GPa": {"r²SCAN+rVV10": [210, 112], "r²SCAN": [199, 108], "PBEsol": [204, 105], "LDA": [223, 112], "HSE06": [199, 109]}, "gap_eV": {"r²SCAN+rVV10": 2.93, "r²SCAN": 2.97, "PBEsol": 2.57, "LDA": 2.54, "HSE06": 4.15}, "lattice_constants_A": {"r²SCAN+rVV10": [5.247, 5.029, 5.058], "r²SCAN": [5.264, 5.041, 5.073], "PBEsol": [5.238, 5.024, 5.051], "LDA": [5.192, 4.986, 5.008], "HSE06": [5.256, 5.035, 5.068]}, "what_explains_them_in_r²SCAN+rVV10": {"volume_per_cation_site_A3": 33.37, "density_g_per_cm3": 8.033, "by_element": {"Sc": {"coordination": 6.5, "bond_A": 2.149, "bader_charge_e": 2.13, "mean_born_charge_e": 4.05, "shift_against_O_pm_per_MV_per_cm": 0.9, "shift_against_O_pm_per_percent_of_strain": -1.35}, "Hf": {"coordination": 6.7, "bond_A": 2.13, "bader_charge_e": 2.73, "mean_born_charge_e": 5.27, "shift_against_O_pm_per_MV_per_cm": 0.78, "shift_against_O_pm_per_percent_of_strain": -1.11}, "Zr": {"coordination": 6.7, "bond_A": 2.143, "bader_charge_e": 2.69, "mean_born_charge_e": 5.34, "shift_against_O_pm_per_MV_per_cm": 0.8, "shift_against_O_pm_per_percent_of_strain": -1.12}, "W": {"coordination": 6.2, "bond_A": 1.966, "bader_charge_e": 3.14, "mean_born_charge_e": 6.69, "shift_against_O_pm_per_MV_per_cm": 0.72, "shift_against_O_pm_per_percent_of_strain": -1.12}, "O": {"coordination": 3.4, "bond_A": 2.126, "bader_charge_e": -1.34, "mean_born_charge_e": -2.64}}, "largest_shear_stress_that_the_held_shape_leaves_GPa": 0.5, "anions'_mean_polar_shift_A": 0.284, "effective_polar_frequency_per_cm": 307, "ions'_part_of_the_permittivity_33": {"linear": 19.9, "between fields of ±1 MV/cm": 19.9}, "with_the_ions_clamped": {"e33_C_per_m2": 0.64, "C33_GPa": 438}, "ions'_part_of_e33_C_per_m2": {"linear": -2.22, "between strains of ±0.5%": -2.23}}}, "tetragonal (P4₂/nmc)": {"mean_static_permittivity": {"r²SCAN+rVV10": 52.4, "r²SCAN": 68.5, "PBEsol": 56.2, "LDA": 46.5, "HSE06": 59.4}, "static_permittivity's_principal_values": {"r²SCAN+rVV10": [18.8, 64.7, 73.7], "r²SCAN": [18.8, 73.6, 113.0], "PBEsol": [20.2, 69.1, 79.4], "LDA": [20.4, 55.1, 63.9], "HSE06": [19.4, 64.7, 94.0]}, "mean_optical_permittivity": {"r²SCAN+rVV10": 4.97, "r²SCAN": 4.93, "PBEsol": 5.42, "LDA": 5.46, "HSE06": 4.61}, "Hill_bulk_and_shear_moduli_GPa": {"r²SCAN+rVV10": [192, 60]}, "gap_eV": {"r²SCAN+rVV10": 3.24, "r²SCAN": 3.26, "PBEsol": 2.87, "LDA": 2.77, "HSE06": 4.44}, "lattice_constants_A": {"r²SCAN+rVV10": [5.186, 5.063, 5.063], "r²SCAN": [5.214, 5.074, 5.076], "PBEsol": [5.171, 5.056, 5.056], "LDA": [5.104, 5.016, 5.013], "HSE06": [5.194, 5.067, 5.066]}, "share_of_Hf_and_Zr_with_eight_bonds_of_those_that_vacancies_allow": {"r²SCAN+rVV10": 0.97, "r²SCAN": 0.93, "PBEsol": 0.97, "LDA": 1.0, "HSE06": 0.97}, "what_explains_them_in_r²SCAN+rVV10": {"volume_per_cation_site_A3": 33.24, "density_g_per_cm3": 8.063, "by_element": {"Sc": {"coordination": 6.4, "bond_A": 2.157, "bader_charge_e": 2.14, "mean_born_charge_e": 4.04, "shift_against_O_pm_per_MV_per_cm": 3.17}, "Hf": {"coordination": 6.5, "bond_A": 2.135, "bader_charge_e": 2.74, "mean_born_charge_e": 5.34, "shift_against_O_pm_per_MV_per_cm": 2.59}, "Zr": {"coordination": 6.7, "bond_A": 2.153, "bader_charge_e": 2.7, "mean_born_charge_e": 5.41, "shift_against_O_pm_per_MV_per_cm": 2.51}, "W": {"coordination": 4.2, "bond_A": 1.838, "bader_charge_e": 3.09, "mean_born_charge_e": 6.26, "shift_against_O_pm_per_MV_per_cm": 3.28}, "O": {"coordination": 3.2, "bond_A": 2.127, "bader_charge_e": -1.35, "mean_born_charge_e": -2.66}}, "largest_shear_stress_that_the_held_shape_leaves_GPa": 0.3, "anions'_mean_tetragonal_shift_along_a_b_c_A": [0.27, 0.03, 0.03], "effective_polar_frequency_per_cm": 193, "ions'_part_of_the_permittivity_33": {"linear": 62.8, "between fields of ±1 MV/cm": 64.1}}}, "monoclinic (P2₁/c)": {"mean_static_permittivity": {"r²SCAN+rVV10": 19.0, "r²SCAN": 19.4, "PBEsol": 20.0, "LDA": 19.0, "HSE06": 18.6}, "static_permittivity's_principal_values": {"r²SCAN+rVV10": [15.4, 19.9, 21.8], "r²SCAN": [15.8, 20.2, 22.2], "PBEsol": [16.2, 20.7, 22.9], "LDA": [15.4, 19.7, 21.8], "HSE06": [15.5, 19.2, 21.2]}, "mean_optical_permittivity": {"r²SCAN+rVV10": 4.81, "r²SCAN": 4.77, "PBEsol": 5.21, "LDA": 5.23, "HSE06": 4.43}, "Hill_bulk_and_shear_moduli_GPa": {"r²SCAN+rVV10": [175, 96]}, "gap_eV": {"r²SCAN+rVV10": 2.82, "r²SCAN": 2.82, "PBEsol": 2.44, "LDA": 2.43, "HSE06": 3.96}, "lattice_constants_A": {"r²SCAN+rVV10": [5.268, 5.101, 5.198], "r²SCAN": [5.307, 5.126, 5.193], "PBEsol": [5.276, 5.104, 5.184], "LDA": [5.219, 5.058, 5.152], "HSE06": [5.309, 5.13, 5.175]}, "what_explains_them_in_r²SCAN+rVV10": {"angles_deg": [90.0, 90.0, 99.2], "volume_per_cation_site_A3": 34.47, "density_g_per_cm3": 7.775, "by_element": {"Sc": {"coordination": 6.4, "bond_A": 2.145, "bader_charge_e": 2.12, "mean_born_charge_e": 3.98, "shift_against_O_pm_per_MV_per_cm": 0.57}, "Hf": {"coordination": 6.7, "bond_A": 2.126, "bader_charge_e": 2.72, "mean_born_charge_e": 5.21, "shift_against_O_pm_per_MV_per_cm": 0.54}, "Zr": {"coordination": 6.7, "bond_A": 2.138, "bader_charge_e": 2.68, "mean_born_charge_e": 5.27, "shift_against_O_pm_per_MV_per_cm": 0.54}, "W": {"coordination": 6.3, "bond_A": 1.968, "bader_charge_e": 3.14, "mean_born_charge_e": 6.68, "shift_against_O_pm_per_MV_per_cm": 0.53}, "O": {"coordination": 3.4, "bond_A": 2.126, "bader_charge_e": -1.34, "mean_born_charge_e": -2.6}}, "largest_shear_stress_that_the_held_shape_leaves_GPa": 0.3, "effective_polar_frequency_per_cm": 346, "ions'_part_of_the_permittivity_33": {"linear": 15.0, "between fields of ±1 MV/cm": 15.0}}}}, "changes": {"from": "Hf0.5Zr0.5O2, stress-free", "the polar phase's mean static permittivity": {"r²SCAN+rVV10": 0.7, "r²SCAN": 0.9, "PBEsol": 0.8, "LDA": 0.7, "HSE06": 0.8, "methods_agree_on_the_sign": "yes"}, "the polar phase's e33, in C/m²": {"r²SCAN+rVV10": -0.06, "r²SCAN": -0.13, "PBEsol": -0.06, "LDA": -0.03, "HSE06": -0.13, "methods_agree_on_the_sign": "yes"}, "the polar phase's d33 with its plane clamped, in pm/V": {"r²SCAN+rVV10": -0.27, "r²SCAN": -0.44, "PBEsol": -0.27, "LDA": -0.17, "HSE06": -0.45, "methods_agree_on_the_sign": "yes"}, "the tetragonal phase's mean static permittivity": {"r²SCAN+rVV10": -7.8, "r²SCAN": -8.8, "PBEsol": -7.2, "LDA": 0.3, "HSE06": -3.5, "methods_agree_on_the_sign": "too close to tell"}, "the monoclinic phase's mean static permittivity": {"r²SCAN+rVV10": 0.5, "r²SCAN": 0.6, "PBEsol": 0.6, "LDA": 0.5, "HSE06": 0.5, "methods_agree_on_the_sign": "yes"}}, "r²SCAN+rVV10_structure_of_the_polar_phase": {"cell_A": [[10.494, 0.0, 0.0], [0.0, 10.058, 0.0], [0.0, 0.0, 10.116]], "fractional_positions": {"Sc": "0.9845 0.9916 0.0001; 0.4798 0.4974 0.4939", "Hf": "0.9829 0.9899 0.5013; 0.0152 0.7616 0.2514; 0.9869 0.4905 0.4990; 0.0189 0.2539 0.7469; 0.7309 0.7578 0.5008; 0.7359 0.2587 0.4983; 0.5116 0.7572 0.7427; 0.5151 0.7591 0.2498; 0.4823 0.4925 0.0014; 0.5153 0.2600 0.7502; 0.2655 0.9902 0.2484; 0.2323 0.7607 0.0001; 0.2331 0.7584 0.4986; 0.2324 0.2570 0.0006", "Zr": "0.0166 0.7604 0.7508; 0.9863 0.4917 0.0009; 0.0176 0.2549 0.2475; 0.7672 0.9904 0.7526; 0.7672 0.9912 0.2517; 0.7378 0.7613 0.0072; 0.7646 0.4911 0.2516; 0.7320 0.2537 0.0036; 0.4848 0.9901 0.9982; 0.4846 0.9942 0.4998; 0.5142 0.2624 0.2541; 0.2645 0.9905 0.7514; 0.2686 0.4908 0.7481; 0.2657 0.4929 0.2496; 0.2379 0.2598 0.4994", "W": "0.7676 0.4880 0.7504", "O": "0.8664 0.8488 0.8737; 0.8814 0.8536 0.6244; 0.8674 0.8546 0.3775; 0.8807 0.8519 0.1279; 0.9281 0.5797 0.8076; 0.8113 0.5837 0.5818; 0.9317 0.5919 0.3242; 0.8166 0.5880 0.0670; 0.8547 0.3623 0.8667; 0.8857 0.3588 0.6277; 0.8676 0.3554 0.3759; 0.8838 0.3549 0.1214; 0.9315 0.0925 0.8188; 0.8166 0.0903 0.5698; 0.9345 0.0891 0.3233; 0.8161 0.0894 0.0727; 0.6168 0.8805 0.8731; 0.6335 0.8955 0.6248; 0.6169 0.8926 0.3762; 0.6320 0.8963 0.1256; 0.6907 0.6399 0.8084; 0.5666 0.6628 0.5679; 0.6844 0.6617 0.3192; 0.5684 0.6598 0.0686; 0.6210 0.4020 0.8716; 0.6504 0.3951 0.6361; 0.6185 0.3952 0.3802; 0.6312 0.3947 0.1253; 0.6798 0.1575 0.8233; 0.5666 0.1662 0.5692; 0.6840 0.1610 0.3211; 0.5643 0.1610 0.0692; 0.3655 0.8530 0.8733; 0.3827 0.8553 0.6240; 0.3658 0.8551 0.3739; 0.3838 0.8539 0.1237; 0.4367 0.5908 0.8208; 0.3148 0.5937 0.5719; 0.4326 0.5915 0.3129; 0.3160 0.5900 0.0652; 0.3695 0.3541 0.8756; 0.3876 0.3560 0.6251; 0.3657 0.3569 0.3732; 0.3820 0.3547 0.1237; 0.4358 0.0883 0.8155; 0.3157 0.0884 0.5676; 0.4345 0.0890 0.3180; 0.3163 0.0872 0.0664; 0.1177 0.8940 0.8754; 0.1317 0.8930 0.6250; 0.1160 0.8968 0.3759; 0.1352 0.8903 0.1281; 0.1787 0.6556 0.8227; 0.0637 0.6605 0.5674; 0.1817 0.6615 0.3202; 0.0642 0.6598 0.0702; 0.1127 0.3897 0.8740; 0.1347 0.3948 0.6234; 0.1158 0.3947 0.3743; 0.1336 0.3958 0.1231; 0.1864 0.1620 0.8172; 0.0665 0.1595 0.5699; 0.1860 0.1600 0.3175; 0.0690 0.1600 0.0694"}}, "run_times": ["one phase's search with PET-MAD, and its r²SCAN+rVV10 relaxations in our DFT code, 6 runs (96 atoms): 150 to 1,089 s each on 8 vCPUs (AMD EPYC, Intel Xeon).", "r²SCAN+rVV10 relaxations and responses to fields and strains, for 3 phases, in our DFT code (96 atoms): 3,841 s on 16 vCPUs (Intel Xeon).", "the phases relaxed again in r²SCAN, in our DFT code, with steps from PET-MAD (96 atoms): 170 s on 8 vCPUs (AMD EPYC).", "r²SCAN relaxations and responses to fields and strains, for 3 phases, in our DFT code (96 atoms): 2,020 s on 16 vCPUs (Intel Xeon).", "the phases relaxed again in PBEsol, in our DFT code, with steps from PET-MAD (96 atoms): 122 s on 8 vCPUs (Intel Xeon).", "PBEsol relaxations and responses to fields and strains, for 3 phases, in our DFT code (96 atoms): 3,492 s on 16 vCPUs (Intel Xeon).", "the phases relaxed again in LDA, in our DFT code, with steps from PET-MAD (96 atoms): 142 s on 8 vCPUs (Intel Xeon).", "LDA relaxations and responses to fields and strains, for 3 phases, in our DFT code (96 atoms): 2,332 s on 16 vCPUs (Intel Xeon).", "HSE06 relaxations and responses to fields and strains, for 3 phases, in our DFT code (96 atoms): 15,891 s on 16 vCPUs (AMD EPYC)."]}